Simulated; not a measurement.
{"formula": "Cm4TiO4Se4", "space_group": "C2/m", "property": "refractive index and optical absorption", "method": {"name": "r²SCAN by independent particles, moved to HSE06's gap, without excitons, local fields, phonons or spin–orbit coupling", "program": "dft", "known_error": "We have no test on magnets, and in our tests on 54 other crystals with direct gaps over 1.2 eV, it missed the refractive index measured below the gap by 3% on average."}, "notes": ["In a magnet one shift for all transitions is crude, and those within an ion's own shell, which colour many such crystals, are missing. If p, d or f levels of Cm form a band edge, spin–orbit coupling mixes them, which can brighten a weak or forbidden transition, though not one that parity forbids, and can shrink the spread between polarisations. r²SCAN misplaces the f levels of Cm, so the transitions from or to them are unreliable.", "Spin–orbit coupling, which is left out, narrows the band gap by an estimated 0.06 eV, and may move the onsets by as much.", "The onsets share the error of HSE06's gap. We have no test on such magnets, and in our tests on four magnetic dioxides of actinides HSE06 missed the measured gap by 0.3 eV on average.", "The remaining notes are on the crystal's structure and ground state.", "Nearly all the compounds of Cm from which the hull is built are copies of like elements' compounds, so a missing competing phase is likelier than usual.", "r²SCAN can choose the wrong magnetic order, or give one to a crystal that really has none."], "caution": "The crystal's structure or ground state is in some doubt; see the notes after the results.", "structure": {"cell": {"a": 16.139, "b": 3.803, "c": 9.78, "beta": 118.01}, "sites": [["Cm", "4i", 0.2241, 0, 0.3221], ["Cm", "4i", 0.4756, 0, 0.6681], ["Ti", "2a", 0, 0, 0], ["O", "4i", 0.0517, 0, 0.2188], ["O", "4i", 0.3171, 0, 0.5897], ["Se", "4i", 0.1159, 0, 0.6313], ["Se", "4i", 0.3818, 0, 0.9847]], "relaxed_in": "r²SCAN", "starting_structure": "a guess, made by putting other elements into another crystal's structure, with its cell estimated from like compounds, by learned potentials and a fit to DFT's volumes"}, "values": {"refractive_index_at_long_wavelengths": 2.69, "electronic_permittivity": 7.28, "refractive_index_at_589_nm": 2.51, "refractive_index_at_589_nm_by_polarisation": {"along b": 2.09, "along c": 2.68, "perpendicular to the bc plane": 2.77}, "birefringence_at_long_wavelengths": 0.451, "birefringence_at_589_nm": 0.68, "abbe_number": null, "onset_of_direct_absorption_at_1_per_μm_eV": 1.44, "onset_above_band_gap_eV": 0.2, "onset_of_direct_absorption_at_10_per_μm_eV": 1.91, "direct_absorption_at_589_nm_per_μm": 11, "efficiency_of_an_ideal_solar_cell_0.5_μm_thick_by_direct_absorption_percent": 27.7}, "ground_state": {"method": "r²SCAN", "program": "dft", "energy_above_hull_meV_per_atom": 0, "magnetic_order": "antiferromagnetic"}, "notes_on_the_results": {"notes": ["Every transition is moved up by 0.65 eV, which makes the least direct gap 1.32 eV, as in HSE06. The band gap in HSE06 is 1.24 eV, and without phonons nothing is absorbed between the two.", "The transition across r²SCAN's least direct gap is weak: its Kane energy 2|p|²/m is 0.03 eV, as a mean over polarisations. The first transition at that point whose mean Kane energy is 1 eV or more lies 0.61 eV higher.", "Some polarisation reaches 1 per μm at 1.34 eV, and at 2.51 eV all of them do, a spread of 1.17 eV. The first polarisation lies nearly perpendicular to the ac plane and the last at 16° from c, 83° apart.", "Up to 8 eV, the mean ε₂, smoothed by 0.1 eV, has peaks of 3.5 at 2.0 eV, 6.6 at 4.1 eV and 7.8 at 6.5 eV.", "Light of 589 nm lies above the direct gap, so the index there is the real part of a complex one, which we haven't tested and which can change fast with the wavelength. The mean index doesn't rise from 656 nm to 486, where it is 3.16 and 2.82, so it has no Abbe number.", "The mean indices, the absorption, its onsets and the efficiency are from n and k averaged over the three principal polarisations, whose permittivities are the eigenvalues of the complex tensor. The electronic permittivity is the mean of those eigenvalues in the static limit, and so needn't be the mean index squared. At 589 nm the three polarisations have indices of 2.09, 2.68 and 2.77, and coefficients 4πk/λ of 25, 0.74 and 5.8 per μm. The onsets that are given for single polarisations are for linear ones, which needn't be these. Where the polarisations differ much, a real film or powder can be far from their mean, depending on its grains' size and orientation.", "Sunlight (AM1.5G) offers 38.1 mA/cm² above the band gap of 1.24 eV, of which a film 500 nm thick on a mirror, with no reflection at its front, absorbs 32.0 by direct transitions. With only the radiative loss of a perfect absorber with that gap, a film's efficiency would be 27.7%.", "The remaining notes are on the crystal's structure and ground state.", "The ground state's band edges weren't searched for again with spin–orbit coupling, so its gap with that may be too wide.", "At its size, the gap in r²SCAN is typically 20 to 40% too narrow, by our tests, and can be under half the real one."]}, "run_times": {"this_property": ["HSE06 single point with band energies (26 atoms, 18 k-points, bands at 8 k-points, spin-polarised): 12 min on 32 vCPUs (Intel Xeon).", "r²SCAN single point with independent-particle optics, 2 runs (26 atoms, 80 k-points, spin-polarised): 3.3 min (1 k-point for the optics, 143 empty bands) and 2.4 h (208 empty bands, k·p interpolation between the k-points) on 16 vCPUs (Intel Xeon).", "Together these used 46 vCPU-hours."]}}